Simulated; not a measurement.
{"formula": "CaGeSe2", "space_group": "P2_1/m", "property": "effective masses", "method": {"name": "r²SCAN+rVV10 without spin–orbit coupling or phonons, as the bare bands' conductivity masses, averaged over each edge's carriers at 300 K", "program": "The DFT code and BoltzTraP2 26.3.1", "known_error": "In our tests against HSE06 with spin–orbit coupling, r²SCAN's mean masses were 8% off for the electrons of 12 semiconductors and 13% off for the holes of nine, which were mostly too light."}, "notes": ["A carrier's mass is the harmonic mean over directions.", "The distance to the next band is the least at one k-point, among the states within 0.1 eV of the edge.", "Coordinates of k are in the reciprocal axes of the conventional cell."], "caution": "The crystal's structure or ground state is in some doubt; see the notes after the results.", "structure": {"cell": {"a": 4.179, "b": 4.041, "c": 12.331, "beta": 108.93}, "sites": [["Ca", "2e", 0.1225, 0.25, 0.3723], ["Ge", "2e", 0.5765, 0.25, 0.8757], ["Se", "2e", -0.1742, 0.25, 0.1209], ["Se", "2e", 0.3766, 0.25, 0.6286]], "relaxed_in": "r²SCAN+rVV10", "starting_structure": "a calculated one from the Open Quantum Materials Database"}, "values": {"electron_mass_mₑ": 0.36, "electron_masses_by_direction_mₑ": {"along b": 0.24, "along a": 0.25, "normal to the ab plane": 4.3}, "electron_density_of_states_mass_mₑ": 0.87, "effective_density_of_conduction_states_at_300_K_per_cm3": 2e+19, "conduction_bottom_at": "near k = (0.45, 0, −0.25)", "distance_to_the_next_conduction_band_eV": 0.21, "hole_mass_mₑ": 0.31, "hole_masses_by_direction_mₑ": {"along b": 0.14, "along a": 0.4, "normal to the ab plane": 23}, "hole_density_of_states_mass_mₑ": 1.1, "effective_density_of_valence_states_at_300_K_per_cm3": 3.1e+19, "valence_top_at": "near k = (0.45, 0, −0.71)", "distance_to_the_next_valence_band_eV": 0.31}, "ground_state": {"method": "r²SCAN+rVV10", "program": "dft", "energy_above_hull_meV_per_atom": 66, "magnetic_order": "none"}, "notes_on_the_results": {"notes": ["The remaining notes are on the crystal's structure and ground state.", "The crystal's relaxation moved far from the starting structure.", "The crystal's strongest bonds, judged by their lengths, formed layers before its relaxation, and now form a three-dimensional network.", "Another structure of this formula, one from Alexandria in space group Pm, lies 29 meV per atom below the crystal.", "At its size, the gap in r²SCAN+rVV10 is typically 20 to 40% too narrow, by our tests, and can be under half the real one."]}, "run_times": {"this_property": ["r²SCAN+rVV10 single point with band energies, 3 runs (8 atoms, 50 k-points): from 13 s (bands at 2 k-points) to 36 s (bands at 78 k-points) on 4 vCPUs (Intel Xeon), summing to 73 s.", "r²SCAN+rVV10 single point with band energies, 4 runs (8 atoms, 50 k-points): from 15 s (bands at 260 k-points) to 25 s (bands at 320 k-points) on 16 vCPUs (Intel Xeon), summing to 83 s.", "BoltzTraP2, band interpolation and Boltzmann transport (8 atoms, 4 bands, 612 irreducible k-points): 27 s on 4 vCPUs (AMD EPYC).", "Together these used 29 vCPU-minutes."]}}